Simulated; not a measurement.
{"formula": "SrCu2O2", "space_group": "I4_1/amd", "property": "point defect", "of": {"defect": "La on Sr's site"}, "method": {"name": "DD-RSH-CAM supercell at one k-point, with the atoms held where r²SCAN left them after a search in PBEsol, and corrected for its size", "program": "VASP 6.6.1, with our DFT code for the band gap and the permittivities, and pydefect 0.10.1 for the correction", "known_error": "Seventeen donors' levels were 0.19 eV from measured ones on average, but the six deeper than 0.1 eV were 0.4 off and the worst 1.7."}, "notes": ["Charges from +1 to −1 were calculated, in a supercell of 50 atoms whose images lie 9.8 Å apart. There, at one mean-value k-point, away from Γ, VASP relaxed eight defect structures with PBEsol, and then, with r²SCAN, the best at each charge that the defect held. A relaxation stops, often at its first step in the second functional, once it is predicted to gain under 4 meV more in the first or 8 meV in the second, and that gain is counted. One that runs out of steps may have up to 50 meV left. The size correction (after Kumagai and Oba) uses a static permittivity of 8.8 to 15.9 by axis.", "This La has its usual valence at a charge of +1, so at −1 the last electrons may be trapped on the host's atoms beside it. Only the nearest neighbours are listed, so longer bonds may be left out.", "The remaining notes are on the crystal's structure and ground state.", "r²SCAN binds monovalent Cu in oxides too weakly against divalent Cu and the metal, by about 0.1 eV for each Cu atom in our test against measurement. So it makes Cu₂O unstable against CuO and Cu, though the real one is stable.", "r²SCAN puts Cu's and Ag's filled d levels too high, so such a compound's gap is typically 0.8 to 1.5 eV too narrow, and can close."], "caution": "Some of these results are doubtful; see the notes after them.", "structure": {"origin_choice": 2, "cell": {"a": 5.459, "c": 9.795}, "sites": [["Sr", "4a", 0, 0.75, 0.125], ["Cu", "8d", 0, 0, 0.5], ["O", "8e", 0, 0.25, 0.1251]], "relaxed_in": "r²SCAN", "starting_structure": "a calculated one from the Materials Project"}, "values": {"host_band_gap_eV": 4.19, "stable_charges": [1, -1], "further_charges_may_be_stable": true, "transition_levels": [{"charges": "+1/-1", "above_valence_band_eV": 3.81, "below_conduction_band_eV": 0.38}]}, "ground_state": {"method": "r²SCAN", "program": "our DFT code", "energy_above_hull_meV_per_atom": 29, "magnetic_order": "none"}, "notes_on_the_results": {"notes": ["VASP then ran DD-RSH-CAM on three of the defect's structures and on the perfect cell, with the atoms held. Those are the states that were stable in r²SCAN or might become so, and the hybrid hasn't tested any other charge. The valence-band top is the perfect cell's highest level, moved by r²SCAN's step from its k-point to the true top, and the gap of 4.2 eV is DD-RSH-CAM's by our DFT code. DD-RSH-CAM's share of exact exchange falls from 100% at short range to 18% at long range, which is the inverse of the crystal's electronic permittivity, and is half way between at 0.4 Å. In our tests DD-RSH-CAM gives Cu₂O its measured gap, but makes those of CuCl, CuBr and CuI 0.5 to 0.8 eV too wide.", "As the Fermi level rises through the gap, the defect's charge goes from +1 to −1. (+1/−1) lies 3.81 eV above the valence-band top and 0.38 eV below the conduction-band bottom. It takes more than one electron at once, but there the charge 0 lies 0.07 eV higher, so near that a negative U isn't shown.", "Counting from the valence-band top, the study from r²SCAN's energies, in HSE06's gap of 3.2 eV, has (+1/−1) at 3.04 eV. That puts (+1/−1) 0.15 eV below HSE06's conduction-band bottom.", "At a charge of +1, it has 6 O at 2.37 to 2.58 Å, where Sr had 6 O at 2.45 to 2.73 Å. At a charge of −1, it has 6 O at 2.23 to 2.74 Å, where Sr had 6 O at 2.45 to 2.73 Å.", "At a charge of −1, DD-RSH-CAM leaves a force of 0.7 eV/Å, net of any in the perfect cell, on an atom, so that state might gain up to some tenths of an eV by relaxing.", "Where La has a partly filled d or f shell, its levels are less sure, since its structures and spins are r²SCAN's, and a hybrid too can misplace such a shell. At a charge of −1 the extra electrons spread widely from each of the search's usual starting structures that settled in PBEsol, whose conduction band lies too low. So three distorted starting structures were relaxed again at a k-point where that band lies 0.19 eV higher. The lowest structure that kept those electrons localised was relaxed in r²SCAN at the usual k-point, and kept them there too."]}, "run_times": {"this_property": ["Our DFT code, r²SCAN DFPT permittivity and Born charges with their ground state (10 atoms, 5×5×5 k-mesh, further k-points of its own for the field's response): 13 s on 16 vCPUs (AMD EPYC).", "Our DFT code, RPA@r²SCAN dielectric matrix at one q-point with its ground state (10 atoms, 4 k-points, 1,310 empty bands, 150 eV screening cutoff): 11 s on 16 vCPUs (AMD EPYC).", "Our DFT code, DD-RSH-CAM single point (10 atoms, 75 k-points): 26 s on 16 vCPUs (AMD EPYC).", "Our DFT code, r²SCAN single point (10 atoms, 75 k-points): 5 s on 4 vCPUs (Intel Xeon Platinum 8488C).", "Our DFT code, HSE06 single point (10 atoms, 75 k-points): 12 s on 16 vCPUs (AMD EPYC).", "Our DFT code, r²SCAN single point with band energies (10 atoms, 147 k-points, bands at 4 k-points): 7 s on 4 vCPUs (AMD EPYC).", "Our DFT code, r²SCAN DFPT Γ-point phonons, permittivity and Born charges with their ground state (10 atoms, 5×5×5 k-mesh, further k-points of its own for the field's response): 24 s on 16 vCPUs (AMD EPYC).", "pydefect, finite-size charge corrections, 10 runs: 2 to 3 s each on 4 vCPUs, summing to 21 s.", "Its runs, timed or not, include those on the perfect crystal, and the semilocal search for the defect's structures."]}}